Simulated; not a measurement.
{"material": "amorphous Sb₂₄Ge₁₄Te₆₂", "nominal_atomic_percent": {"Ge": 14.0, "Sb": 24.0, "Te": 62.0}, "how_its_cells_were_made": "A learned potential (a NEP) cooled 6 melts of about 100 atoms (starting temperature 1200 K) at 0.7 to 6.3 K/ps, under 0.3 GPa, and another, PET-MAD, annealed them. VASP, in r²SCAN+rVV10 without spin, then relaxed each glass's atoms and volume at 0 K. The melts were cooled under a load, which was chosen to bring six trial glasses near their measured densities. So fast a quench leaves more disorder than a real glass has, and the composition may really crystallise or unmix.", "cell": "Number 1 of 6. One cell's values scatter about the glass's.", "atoms_in_the_cell": {"Ge": 14, "Sb": 24, "Te": 62}, "structure": {"method": "A learned potential's quench, last relaxed in r²SCAN+rVV10 by our DFT code.", "cubic_cell_side_angstrom": 15.081, "positions_angstrom": {"Ge": [[1.61, 4.56, 6.6], [8.82, 4.93, 11.76], [2.01, 9.96, 7.25], [7.05, 13.74, 12.91], [0.76, 14.31, 1.85], [9.99, 11.86, 14.14], [0.38, 2.98, 9.53], [9.03, 1.82, 13.22], [10.66, 5.0, 1.87], [10.79, 13.89, 12.9], [12.92, 4.75, 12.76], [1.77, 14.98, 8.01], [4.23, 0.12, 10.38], [10.92, 7.8, 14.05]], "Sb": [[11.44, 7.75, 9.95], [13.04, 0.75, 3.6], [2.92, 4.02, 2.4], [3.84, 7.14, 9.36], [2.56, 4.61, 12.41], [6.04, 3.42, 14.27], [14.55, 11.8, 14.29], [5.75, 8.89, 5.33], [9.67, 4.63, 7.34], [8.93, 1.7, 4.91], [9.23, 10.3, 7.26], [13.34, 2.54, 7.31], [14.92, 12.62, 5.03], [7.46, 13.11, 4.76], [12.86, 11.75, 8.56], [13.98, 6.5, 1.24], [3.23, 11.27, 1.32], [13.65, 8.59, 5.92], [6.42, 2.69, 8.26], [10.88, 0.05, 1.8], [7.2, 10.43, 1.55], [4.98, 7.15, 0.14], [1.58, 8.65, 13.52], [5.49, 11.5, 8.55]], "Te": [[9.1, 2.23, 1.9], [11.58, 1.03, 14.02], [2.89, 3.78, 8.88], [8.05, 12.97, 7.55], [1.84, 13.53, 14.68], [4.41, 14.82, 7.78], [3.63, 1.87, 14.03], [7.87, 7.72, 0.27], [9.06, 1.67, 7.98], [12.18, 11.08, 5.83], [7.53, 5.2, 9.14], [0.73, 9.97, 4.56], [8.14, 4.85, 4.89], [4.45, 8.83, 2.72], [8.96, 5.17, 14.79], [0.33, 9.66, 0.88], [11.53, 7.72, 1.9], [10.68, 7.47, 7.22], [14.66, 9.06, 8.51], [6.3, 0.6, 4.68], [14.93, 3.15, 12.27], [8.23, 9.67, 4.15], [14.65, 5.32, 3.78], [5.4, 5.75, 12.63], [3.82, 1.13, 1.6], [6.89, 9.03, 8.35], [11.94, 3.21, 4.85], [3.36, 9.92, 9.81], [5.68, 12.82, 1.58], [0.84, 12.57, 7.94], [4.5, 11.41, 5.84], [13.14, 0.37, 10.01], [2.35, 13.53, 3.78], [0.71, 1.53, 6.15], [10.21, 14.13, 4.62], [4.74, 13.11, 11.81], [14.19, 5.08, 8.13], [1.97, 5.74, 14.89], [4.19, 9.9, 13.95], [0.18, 1.74, 2.04], [11.85, 10.28, 13.32], [5.45, 5.58, 5.68], [2.86, 7.21, 6.7], [1.48, 6.82, 10.88], [5.9, 2.03, 10.98], [1.94, 6.78, 3.29], [12.67, 3.98, 0.29], [11.83, 14.35, 7.77], [9.75, 11.72, 1.62], [0.59, 10.81, 11.89], [7.75, 11.21, 13.04], [11.3, 4.36, 10.72], [7.57, 0.28, 14.98], [10.47, 10.59, 9.83], [12.94, 13.14, 11.56], [9.09, 7.63, 11.52], [5.64, 4.67, 1.77], [1.61, 0.36, 10.61], [8.93, 14.81, 11.26], [13.6, 12.97, 2.25], [3.9, 3.33, 5.09], [13.47, 7.26, 12.96]]}}, "density": {"method": "The volume that VASP's r²SCAN+rVV10 gave after the learned potential's quench.", "known_error": "It was about 4% under the measured density in 32 chalcogenide glasses and films.", "g_per_cm3": 5.74}, "thermal_conductivity": {"method": "Calculated by the harmonic theory of Allen and Feldman, in r²SCAN+rVV10 without spin, by our plane-wave PAW DFT code. That relaxed the cell's atoms again at its volume, to 0.003 eV/Å, and found its force constants by perturbation theory, at 300 eV and Γ. They were interpolated to 4×4×4 wavevectors. The long-ranged forces of the Born charges are left out in this cell, where the filled and empty levels at that k-point, which may be a defect's, lie within 0.5 eV, and the levels there are smeared by 0.05 eV. A mode's diffusivity sums its couplings to the others by the heat flux, and we gave that sum's delta function a Gaussian's standard deviation of 0.28 meV, which is four spacings of the lower half of the modes. The modes have Bose–Einstein statistics, and the structure is frozen at every temperature. Anharmonicity, the long free paths of sound waves, any electrons' heat and a film's interfaces are left out.", "known_error": "It usually reads low, and it failed its check on changes. For about 35 chalcogenide glasses and films at room temperature, it gave a median of about 0.75 of the measured value, and 0.6 to 1.15 for eight in ten. Most bulk selenides read about 0.7, as did Ge₂Sb₂Te₅, the best-measured film, while one laboratory's films and two Te-rich glasses mostly read high. It followed the changes among bulk Ge–Ga–Se glasses, but among like tellurides it did worse than assuming none. Other temperatures are unchecked, and many such glasses soften or crystallise below 600 K.", "cautions": ["Some of these results are doubtful; see the notes after them."], "at_300_k_w_per_m_k": 0.174, "along_x_y_and_z_at_300_k_w_per_m_k": [0.162, 0.219, 0.142], "by_temperature_w_per_m_k": {"100 K": 0.164, "150 K": 0.17, "200 K": 0.173, "250 K": 0.174, "300 K": 0.174, "400 K": 0.175, "500 K": 0.175, "600 K": 0.175}, "notes_on_the_results": {"cautions": ["In this cell, some interpolated modes away from Γ are imaginary, and are left out.", "In this cell, halving or doubling the Gaussian changes the value at 300 K by 16%.", "In this cell, halving or doubling the Gaussian changes the value at 100 K by 17%."]}}, "notes_on_the_results": {"remarks": ["4 of the 6 melts showed Bragg peaks at first, and ended amorphous only when cooled again, faster."]}, "run_times": ["r²SCAN+rVV10 relaxation, perturbation theory and Allen–Feldman sums in our DFT code (100 atoms): 3,083 s on 16 vCPUs (AMD EPYC)."]}